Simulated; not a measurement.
{"formula": "Zn5Te4S", "space_group": "Imm2", "property": "refractive index and optical absorption", "method": {"name": "r²SCAN+rVV10 by independent particles, moved to HSE06's gap, without excitons, local fields, phonons or spin–orbit coupling", "program": "dft", "known_error": "In our tests on 54 crystals with direct gaps over 1.2 eV, it missed the refractive index measured below the gap by 3% on average, while Abbe numbers were about a quarter too high, and absorption near the edge was often only half the measured."}, "notes": ["If p, d or f levels of Te form a band edge, spin–orbit coupling mixes them, which can shrink the spread between polarisations.", "The onsets share the error of HSE06's gap. In our tests on 150 semiconductors to which it gave 1 to 4 eV, HSE06 missed the measured gap by 0.3 eV on average, and was up to about 1 eV too narrow in ionic ones.", "The remaining notes are on the crystal's structure and ground state.", "The gap in r²SCAN+rVV10 is typically 20 to 30% too narrow, by our tests.", "With spin–orbit coupling a gap in r²SCAN+rVV10 is usually too narrow, so it needn't be nearer the real one than the gap without."], "caution": "Some of these results are doubtful; see the notes after them.", "values": {"refractive_index_at_long_wavelengths": 2.67, "electronic_permittivity": 7.15, "refractive_index_at_589_nm": 2.94, "refractive_index_at_589_nm_by_polarisation": {"along a": 2.93, "along b": 2.95, "along c": 2.94}, "birefringence_at_long_wavelengths": 0.018, "birefringence_at_589_nm": 0.014, "abbe_number": null, "onset_of_direct_absorption_at_1_per_μm_eV": 2.26, "onset_above_band_gap_eV": 0.29, "onset_of_direct_absorption_at_10_per_μm_eV": 3.37, "direct_absorption_at_589_nm_per_μm": 0.51, "efficiency_of_an_ideal_solar_cell_0.5_μm_thick_by_direct_absorption_percent": 16.9}, "structure": {"cell": {"a": 4.204, "b": 21.063, "c": 5.909}, "sites": [["Zn", "2a", 0, 0, 0], ["Zn", "4d", 0, 0.2007, 0.0523], ["Zn", "4d", 0, 0.4112, 0.0538], ["Te", "4d", 0, 0.0953, 0.2894], ["Te", "4d", 0, 0.3047, 0.2916], ["S", "2b", 0, 0.5, 0.2929]], "relaxed_in": "r²SCAN+rVV10", "starting_structure": "a calculated one, made by putting other elements into a structure from the Materials Project or the Crystallography Open Database and relaxing it with the learned potential PET-OMat"}, "ground_state": {"method": "r²SCAN+rVV10", "program": "dft", "energy_above_hull_meV_per_atom": 30, "magnetic_order": "none"}, "notes_on_the_results": {"notes": ["Every transition is moved up by 0.51 eV, which makes the least direct gap 1.99 eV, as in HSE06. The band gap in HSE06 is 1.97 eV, and without phonons nothing is absorbed between the two.", "The transition across r²SCAN+rVV10's least direct gap, at Γ, is allowed: its Kane energy 2|p|²/m is 2.3 eV, as a mean over polarisations (6.9 along a, 0.00 along b and 0.00 along c).", "Some polarisation reaches 1 per μm at 2.04 eV, and at 2.29 eV all of them do, a spread of 0.25 eV. By axis, it is first reached at 2.04 eV along a, 2.29 eV along b and 2.29 eV along c.", "Up to 9 eV, the mean ε₂, smoothed, has a peak of 19 at 5.5 eV.", "Light of 589 nm lies above the direct gap, so the index there is the real part of a complex one, which we haven't tested and which can change fast with the wavelength. The mean index rises by 0.1843 from 656 to 486 nm, for an Abbe number of 10.5, which doesn't count, since the crystal absorbs at or near those wavelengths.", "Sunlight (AM1.5G) offers 15.3 mA/cm² above the band gap of 1.97 eV, of which a film 500 nm thick on a mirror, with no reflection at its front, absorbs 11.0. With only the radiative loss of a perfect absorber with that gap, a film's efficiency would be 16.9%.", "Spin–orbit coupling, which is left out, narrows the least direct gap by 0.19 eV, and may move the onsets by as much. The absorption at 589 nm could then be much stronger."]}, "run_times": {"this_property": ["HSE06 single point with band energies (10 atoms, 64 k-points, bands at 1 k-point): 1.9 min on 16 vCPUs (AMD EPYC).", "r²SCAN+rVV10 single point with independent-particle optics, 2 runs (10 atoms, 60 k-points): 60 s (1 k-point for the optics, 16 empty bands) and 6.9 min (48 empty bands) on 4 vCPUs (Intel Xeon).", "Together these used 61 vCPU-minutes."]}}